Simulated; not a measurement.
{"material": "amorphous As₃₅Se₆₅", "family": "selector and phase-change alloys", "design": {"base": "Se", "second": "As", "second_percent": 35, "third": null, "third_percent": 0, "fourth": null, "fourth_percent": 0}, "nominal_atomic_percent": {"As": 35.0, "Se": 65.0}, "method": "One cell of this glass, which learned potentials quenched from the melt and DFT then relaxed. One cell's values scatter about the glass's. The melts were cooled under a load, which was chosen to bring six trial glasses near their measured densities. So fast a quench leaves more disorder than a real glass has, and the composition may really crystallise or unmix. VASP then calculated the cells in r²SCAN+rVV10 at one k-point, without spin. A cell counts as relaxed if no force is over 0.15 eV/Å. A learned potential proposes how the ions follow a strain or a field, and directions in which it slides are pinned. That can leave one cell's modulus a fifth too high. The moduli are Voigt's averages, an upper bound. Neighbours are counted within 0.4 Å of the sum of their covalent radii but not across four-membered rings, and their means are over the atoms. The mean bond length averages each kind of bond's median. The formation energy is from the elements' crystals and molecules, whose runs had their own cutoff and k-meshes, with no correction. The electrons' responses are plain r²SCAN's. The spectrum is of independent electrons on a finer mesh, with the empty bands raised by HSE06's shift. Tauc's line is fitted where α is 100,000 to 400,000 per cm. The index is at 1550 nm, from that spectrum alone. The index leaves out the defects' absorption, below the Tauc gap or under 0.25 eV in r²SCAN. A nearly gapless cell's index can be a fifth from the others'.", "check_against_measurements": {"summary": "Against measurements on chalcogenide films and glasses, this method's mean error, and its root-mean-square error in a change, were: density 3% low and 4% (32 cases, and 1 with no value); Young's modulus 14% low and 20% (32 cases); index 7% high and 11% (18 cases); dielectric constant κ 4% high and 24% (8 cases, and 2 with no value); Tauc gap 22% low and 29% (27 cases). Over amorphous materials of all sorts, they were 1% high and 2% for 50 bond lengths, and 1% high and 13% for 53 coordination numbers. Between like materials the Tauc gap did no better than predicting no change. There were too few cases to judge dielectric constant κ. No formation energy or thermal conductivity was compared.", "properties": {"density": {"bar": "met", "least_change_taken_as_resolved": "10%"}, "Young's modulus": {"bar": "missed, with an error in a change of 20%, against a bar of 13% and 44% for predicting no change", "least_change_taken_as_resolved": "22%"}, "refractive index": {"bar": "missed, with an error in a change of 11%, against a bar of 3.5% and 22% for predicting no change", "least_change_taken_as_resolved": "13%"}, "mean bond length": {"bar": "missed, with an error in a change of 2.7% among films, against a bar of 2% and 22% for predicting no change", "least_change_taken_as_resolved": "4%"}, "mean coordination number": {"bar": "missed, with an error in a change of 13% (15% among films), against a bar of 10% and 69% for predicting no change", "least_change_taken_as_resolved": "17%"}}, "failed": {"Tauc gap, between like materials": "an error in a change of 29%, against a bar of 9% and 24% for predicting no change"}}, "atoms_in_the_cell": {"As": 34, "Se": 64}, "density_g_per_cm3": 4.398, "youngs_modulus_gpa": 12.311, "mean_coordination": 2.367, "mean_bond_length_angstrom": 2.418, "formation_energy_ev_per_atom": -0.022, "bulk_modulus_gpa": 13.749, "shear_modulus_gpa": 4.557, "failures": [], "structure_from_the_learned_potential": {"cubic_cell_side_angstrom": 14.277, "positions_angstrom": {"As": [[5.548, 12.323, 10.117], [4.17, 7.606, 8.932], [2.394, 13.28, 10.186], [9.843, 4.629, 1.891], [3.194, 5.327, 14.139], [11.41, 5.702, 11.523], [4.429, 1.412, 3.439], [12.686, 8.86, 9.906], [8.232, 12.391, 7.585], [6.746, 1.872, 0.407], [11.292, 12.909, 11.512], [8.876, 13.752, 13.846], [2.299, 6.166, 11.148], [10.395, 12.755, 4.75], [12.751, 10.863, 1.544], [13.383, 0.343, 4.67], [5.743, 9.142, 11.778], [13.195, 13.604, 0.003], [13.129, 3.67, 5.1], [4.32, 4.573, 6.544], [13.668, 12.574, 9.16], [9.356, 9.926, 3.03], [7.047, 2.653, 5.845], [2.68, 4.692, 3.072], [8.703, 4.598, 7.933], [9.436, 6.067, 4.814], [7.016, 5.479, 13.726], [7.37, 3.776, 10.68], [1.69, 9.588, 6.843], [9.775, 9.511, 11.587], [7.644, 8.93, 0.269], [2.964, 9.963, 13.868], [1.385, 6.361, 5.59], [12.411, 2.915, 13.866]], "Se": [[9.191, 14.229, 6.387], [10.351, 0.687, 12.347], [12.702, 1.757, 6.527], [0.483, 4.415, 6.698], [11.336, 6.498, 6.261], [14.243, 8.952, 1.559], [3.71, 0.922, 11.014], [13.68, 4.924, 0.177], [8.676, 12.239, 3.163], [3.003, 2.736, 9.744], [10.511, 6.801, 2.792], [5.507, 2.842, 7.765], [13.129, 11.828, 6.913], [14.181, 8.233, 5.945], [11.085, 4.782, 7.855], [7.421, 4.908, 1.761], [10.398, 8.786, 9.243], [14.255, 12.808, 1.988], [12.066, 10.285, 3.69], [3.369, 9.639, 11.509], [9.026, 2.65, 9.289], [2.973, 13.856, 3.946], [4.259, 12.051, 2.992], [6.813, 0.289, 12.848], [9.724, 3.711, 4.14], [6.938, 9.226, 2.515], [12.274, 3.47, 11.499], [3.445, 9.198, 5.21], [12.094, 9.65, 12.131], [11.867, 6.293, 13.858], [8.843, 1.101, 1.388], [1.571, 3.848, 11.279], [9.796, 9.907, 0.275], [7.99, 5.945, 9.827], [2.395, 12.34, 13.72], [11.285, 0.284, 3.465], [0.845, 0.181, 8.813], [6.278, 10.72, 13.49], [2.773, 10.32, 3.232], [6.959, 9.536, 5.926], [2.155, 3.49, 1.029], [1.93, 6.706, 8.807], [4.972, 0.494, 1.292], [0.288, 12.324, 12.697], [8.589, 3.894, 12.802], [5.067, 4.036, 13.318], [14.277, 1.404, 13.671], [9.174, 11.835, 11.213], [7.078, 13.879, 9.073], [13.342, 6.575, 10.375], [9.241, 9.438, 5.567], [11.583, 13.719, 9.264], [0.001, 2.243, 3.466], [0.883, 8.764, 13.67], [6.432, 0.712, 4.598], [3.817, 12.373, 8.453], [5.345, 6.688, 7.051], [5.863, 4.438, 4.686], [0.596, 5.886, 3.352], [6.548, 10.153, 9.711], [4.013, 6.36, 1.891], [6.396, 11.82, 6.103], [4.679, 5.987, 10.676], [0.957, 11.707, 5.942]]}}, "structure_relaxed_by_dft": {"cubic_cell_side_angstrom": 14.211, "positions_angstrom": {"As": [[5.536, 12.403, 9.917], [4.297, 7.556, 8.881], [2.375, 13.241, 9.931], [9.796, 4.461, 1.966], [3.232, 5.241, 13.986], [11.32, 5.76, 11.609], [4.255, 1.315, 3.494], [12.622, 8.851, 9.831], [8.364, 12.37, 7.462], [6.606, 1.874, 0.582], [11.239, 12.961, 11.433], [8.758, 13.738, 13.827], [2.284, 6.194, 11.114], [10.385, 12.829, 4.508], [12.722, 10.752, 1.308], [13.452, 0.355, 4.726], [5.802, 9.188, 11.66], [13.184, 13.519, 14.148], [13.152, 3.686, 5.073], [4.36, 4.474, 6.65], [13.526, 12.692, 9.002], [9.207, 10.047, 2.892], [6.994, 2.436, 5.882], [2.707, 4.773, 3.066], [8.571, 4.466, 7.945], [9.397, 5.951, 4.83], [6.99, 5.34, 13.682], [7.433, 3.528, 10.807], [1.451, 9.717, 6.997], [9.639, 9.532, 11.38], [7.275, 8.799, 0.361], [2.988, 9.95, 13.752], [1.354, 6.378, 5.699], [12.44, 3.003, 13.919]], "Se": [[9.227, 0.009, 6.173], [10.298, 0.753, 12.408], [12.637, 1.755, 6.511], [0.417, 4.437, 6.8], [11.232, 6.437, 6.356], [0.032, 8.877, 1.423], [3.652, 0.943, 10.868], [13.778, 4.974, 0.18], [8.74, 12.405, 2.764], [2.901, 2.786, 9.657], [10.606, 6.568, 2.837], [5.518, 2.723, 7.853], [12.862, 11.886, 6.797], [14.03, 8.207, 5.996], [10.941, 4.667, 7.892], [7.38, 4.946, 1.83], [10.281, 8.804, 9.145], [0.007, 12.577, 1.901], [11.786, 10.117, 3.393], [3.435, 9.658, 11.386], [9.09, 2.54, 9.308], [2.747, 13.695, 3.82], [4.144, 11.88, 3.028], [6.732, 0.439, 12.823], [9.648, 3.578, 4.234], [6.751, 9.259, 2.62], [12.114, 3.516, 11.531], [3.411, 9.284, 5.649], [11.946, 9.639, 12.046], [11.913, 6.331, 13.906], [8.748, 1.021, 1.539], [1.497, 3.884, 11.225], [9.606, 9.314, 0.576], [7.839, 5.733, 9.893], [2.485, 12.351, 13.592], [11.43, 0.41, 3.347], [0.85, 0.264, 8.554], [6.304, 10.743, 13.426], [2.841, 10.038, 3.461], [7.107, 9.395, 5.868], [2.172, 3.493, 1.073], [2.013, 6.77, 8.735], [4.855, 0.417, 1.333], [0.44, 12.409, 12.496], [8.69, 3.824, 12.893], [5.084, 3.843, 13.217], [0.024, 1.415, 13.589], [9.109, 11.896, 11.168], [7.161, 13.875, 8.902], [13.204, 6.577, 10.292], [9.328, 9.317, 5.292], [11.475, 13.892, 9.226], [0.243, 2.236, 3.576], [0.903, 8.775, 13.463], [6.247, 0.524, 4.625], [3.877, 12.479, 8.182], [5.5, 6.554, 7.056], [5.798, 4.202, 4.713], [0.569, 5.862, 3.435], [6.567, 10.216, 9.609], [3.986, 6.412, 1.76], [6.536, 11.688, 5.989], [4.655, 5.942, 10.676], [0.741, 11.677, 5.778]]}}, "run_times": ["melt and quench on a learned NEP in LAMMPS, and an anneal on PET-MAD-S 1.6, 6 runs (97 to 102 atoms): 726 to 1,406 s each on 4 vCPUs (AMD EPYC, Intel Xeon).", "r²SCAN+rVV10 relaxation in VASP, 6 runs (97 to 102 atoms): 519 to 3,301 s each on 16 vCPUs (AMD EPYC, Intel Xeon).", "r²SCAN response to a field in VASP, with no result, 2 runs: 69 to 143 s each on 16 vCPUs (AMD EPYC).", "r²SCAN+rVV10 elastic constants in VASP, 6 runs (97 to 102 atoms): 604 to 1,241 s each on 16 vCPUs (AMD EPYC, Intel Xeon).", "HSE06 levels in VASP, 4 runs (97 to 102 atoms): 183 to 275 s each on 16 vCPUs (AMD EPYC, Intel Xeon).", "r²SCAN optical spectrum in VASP, 4 runs (97 to 102 atoms): 538 to 1,043 s each on 16 vCPUs (AMD EPYC, Intel Xeon).", "r²SCAN response to a field in VASP, 2 runs (98 atoms): 1,313 to 2,313 s each on 16 vCPUs (AMD EPYC, Intel Xeon).", "r²SCAN+rVV10 force constants in VASP, 2 runs (98 atoms): 422 to 572 s each on 16 vCPUs (AMD EPYC, Intel Xeon)."]}